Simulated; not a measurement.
{"formula": "Ca2InNbO6", "space_group": "P2_1/c", "property": "cell", "units": {"volume": "Å³ per atom", "a": "Å", "b": "Å", "c": "Å", "β": "degrees"}, "notes": ["A calculated cell leaves out zero-point and thermal expansion, unless its method names them.", "The starting structure is a measured one from the Crystallography Open Database, with 20 atoms in the primitive cell.", "A method without structure_from relaxed the crystal itself. Its time sums all of its runs on this crystal, with any search of magnetic orders. A method with structure_from starts from that ground state, whose runs its time leaves out, and so does one with relaxed_again_from, which then relaxes the crystal by its own method. Runs on elements and free atoms, which many crystals share, are mostly left out too. Machines differ, so like runs' times can differ severalfold. K-points are counted before symmetry."], "calculated": {"the local density approximation": [{"method": "LDA", "program": "dft", "values": {"volume": 11.99, "a": 5.428, "b": 5.661, "c": 9.527, "β": 125.01}, "vCPU_hours": 0.3, "longest_run": "LDA relaxation (20 atoms, 24 k-points, 7 steps): 44 s on 4 vCPUs (Intel Xeon)"}], "GGAs": [{"method": "BLYP", "program": "dft", "values": {"volume": 13.17, "a": 5.609, "b": 5.817, "c": 9.845, "β": 124.88}, "vCPU_hours": 0.37, "longest_run": "BLYP relaxation (20 atoms, 36 k-points, 8 steps): 1.8 min on 4 vCPUs (Intel Xeon)"}, {"method": "PBE", "program": "dft", "values": {"volume": 12.82, "a": 5.558, "b": 5.769, "c": 9.747, "β": 124.9}, "vCPU_hours": 0.38, "longest_run": "PBE relaxation (20 atoms, 24 k-points, 7 steps): 82 s on 4 vCPUs (Intel Xeon)"}, {"method": "PBEsol", "program": "dft", "values": {"volume": 12.37, "a": 5.49, "b": 5.71, "c": 9.629, "β": 124.96}, "vCPU_hours": 0.31, "longest_run": "PBEsol relaxation (20 atoms, 24 k-points, 8 steps): 50 s on 4 vCPUs (Intel Xeon)"}, {"method": "revPBE", "program": "dft", "values": {"volume": 13.09, "a": 5.601, "b": 5.803, "c": 9.817, "β": 124.87}, "vCPU_hours": 0.35, "longest_run": "revPBE relaxation (20 atoms, 36 k-points, 6 steps): 75 s on 4 vCPUs (Intel Xeon)"}, {"method": "RPBE", "program": "dft", "values": {"volume": 13.19, "a": 5.615, "b": 5.816, "c": 9.842, "β": 124.86}, "vCPU_hours": 0.41, "longest_run": "RPBE relaxation (20 atoms, 24 k-points, 7 steps): 88 s on 4 vCPUs (Intel Xeon)"}], "GGAs with dispersion forces": [{"method": "PBE+D3", "program": "dft", "values": {"volume": 12.55, "a": 5.516, "b": 5.736, "c": 9.673, "β": 124.94}, "vCPU_hours": 0.36, "longest_run": "PBE+D3 relaxation (20 atoms, 24 k-points, 8 steps): 79 s on 4 vCPUs (Intel Xeon)"}, {"method": "revPBE+D3", "program": "dft", "values": {"volume": 12.56, "a": 5.518, "b": 5.737, "c": 9.678, "β": 124.93}, "vCPU_hours": 0.37, "longest_run": "revPBE+D3 relaxation (20 atoms, 24 k-points, 7 steps): 82 s on 4 vCPUs (Intel Xeon)"}], "meta-GGAs": [{"method": "r²SCAN", "program": "dft", "values": {"volume": 12.49, "a": 5.512, "b": 5.722, "c": 9.659, "β": 124.95}, "vCPU_hours": 0.54, "longest_run": "r²SCAN relaxation (20 atoms, 24 k-points, 7 steps): 1.7 min on 4 vCPUs (Intel Xeon)"}, {"method": "r²SCAN+D3", "program": "dft", "values": {"volume": 12.37, "a": 5.493, "b": 5.708, "c": 9.627, "β": 124.97}, "vCPU_hours": 0.47, "longest_run": "r²SCAN+D3 single point (20 atoms, 36 k-points, spin-polarised): 66 s on 4 vCPUs (Intel Xeon)"}, {"method": "r²SCAN+D4", "program": "dft", "values": {"volume": 12.4, "a": 5.499, "b": 5.711, "c": 9.638, "β": 124.96}, "vCPU_hours": 0.51, "longest_run": "r²SCAN+D4 single point (20 atoms, 36 k-points, spin-polarised): 71 s on 4 vCPUs (Intel Xeon)"}, {"method": "r²SCAN+rVV10", "program": "dft", "values": {"volume": 12.38, "a": 5.495, "b": 5.71, "c": 9.63, "β": 124.97}, "vCPU_hours": 0.71, "longest_run": "r²SCAN+rVV10 relaxation (20 atoms, 36 k-points, 5 steps): 30 s on 16 vCPUs (Intel Xeon)"}], "hybrid functionals": [{"method": "B3LYP", "program": "dft", "values": {"volume": 12.75, "a": 5.555, "b": 5.754, "c": 9.733, "β": 124.93}, "vCPU_hours": 2.1, "longest_run": "B3LYP relaxation (20 atoms, 18 k-points, 5 steps): 4.0 min on 16 vCPUs (Intel Xeon)"}, {"method": "HSE06", "program": "dft", "values": {"volume": 12.45, "a": 5.511, "b": 5.709, "c": 9.651, "β": 124.94}, "vCPU_hours": 1.5, "longest_run": "HSE06 relaxation (20 atoms, 18 k-points, 5 steps): 2.0 min on 16 vCPUs (AMD EPYC)"}, {"method": "HSE06+D3", "program": "dft", "values": {"volume": 12.13, "a": 5.456, "b": 5.671, "c": 9.564, "β": 124.97}, "vCPU_hours": 1.4, "longest_run": "HSE06+D3 relaxation (20 atoms, 18 k-points, 4 steps): 1.7 min on 16 vCPUs (AMD EPYC)"}, {"method": "HSEsol", "program": "dft", "values": {"volume": 12.14, "a": 5.464, "b": 5.668, "c": 9.572, "β": 124.97}, "vCPU_hours": 1.7, "longest_run": "HSEsol relaxation (20 atoms, 18 k-points, 6 steps): 2.3 min on 16 vCPUs (AMD EPYC)"}, {"method": "PBE0", "program": "dft", "values": {"volume": 12.44, "a": 5.51, "b": 5.708, "c": 9.65, "β": 124.94}, "vCPU_hours": 1.7, "longest_run": "PBE0 relaxation (20 atoms, 18 k-points, 5 steps): 3.4 min on 16 vCPUs (Intel Xeon)"}, {"method": "r²SCAN0", "program": "dft", "values": {"volume": 12.27, "a": 5.487, "b": 5.684, "c": 9.607, "β": 124.98}, "vCPU_hours": 1.6, "longest_run": "r²SCAN0 relaxation (20 atoms, 18 k-points, 6 steps): 2.1 min on 16 vCPUs (AMD EPYC)"}, {"method": "r²SCANh", "program": "dft", "values": {"volume": 12.39, "a": 5.501, "b": 5.705, "c": 9.637, "β": 124.96}, "vCPU_hours": 1.7, "longest_run": "r²SCANh relaxation (20 atoms, 18 k-points, 4 steps): 3.0 min on 16 vCPUs (Intel Xeon)"}]}}